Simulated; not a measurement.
{"formula": "BaMnSnS4", "space_group": "Fdd2", "property": "magnetic ground state among collinear orders", "method": {"name": "r²SCAN+rVV10", "program": "dft", "known_error": "On insulators without a U in our tests, it told rightly whether a magnet has a net moment or is an antiferromagnet in 124 of 135, missed measured ordered moments by 0.4 μB on average, and gave an order to 9 of 22 that really have none. Its competing phases and elements may have used any of our builds. Put on one zero, their energies agreed within 0.13 meV per atom in nine of ten, but about one magnetic run in fifty ended in another state."}, "notes": ["The moments are spins alone, and a site's is that within a sphere whose radius is about 0.4 of its atom's shortest bond.", "A label such as Mn1 counts that element's sites, in the structure's order.", "The values with spin–orbit coupling rest on a further run, with no atom moved and the spins started along c. All the others leave it out.", "Without a U, the gap in r²SCAN+rVV10 of a compound with moments on an open d shell can be several times too narrow."], "caution": "Some of these results are doubtful; see the notes after them.", "values": {"magnetic_order": "antiferromagnetic", "kind_of_order_is_decided_in_this_method": true, "net_moment_μB_per_formula_unit": 0.0, "site_moments_μB": {"Mn1": [4.17, -4.17], "Mn2": [4.18, -4.18], "S1": [0.03, -0.03], "S8": [0.03, -0.03]}, "with_spin_orbit": {"sizes_of_spin_moments_μB": {"Mn": 4.17}}, "without_it_on_the_same_k_points": {"sizes_of_spin_moments_μB": {"Mn": 4.17}}, "list_of_orders": [{"order": "the ground state's order (spins opposed in none of the Mn1–Mn2 pairs at 5.84 Å, all at 6.07 Å, all at 6.25 Å and all of the Mn1–Mn1 pairs at 6.33 Å)", "energy_meV_per_magnetic_atom": -8.3}, {"order": "spins opposed in all of the Mn1–Mn2 pairs at 5.84 Å, none at 6.07 Å, all at 6.25 Å and none of the Mn1–Mn1 pairs at 6.33 Å", "energy_meV_per_magnetic_atom": -8.1}, {"order": "spins opposed in none of the Mn1–Mn2 pairs at 5.84 Å, all at 6.07 Å, none at 6.25 Å and none of the Mn1–Mn1 pairs at 6.33 Å", "energy_meV_per_magnetic_atom": -8.0}, {"order": "parallel spins", "energy_meV_per_magnetic_atom": 0}]}, "structure": {"cell": {"a": 21.501, "b": 21.819, "c": 12.91}, "sites": [["Ba", "8a", 0, 0, 0], ["Ba", "8a", 0, 0, 0.4995], ["Ba", "16b", 0.0005, 0.2479, 0.9996], ["Mn", "16b", 0.0735, 0.3745, 0.2865], ["Mn", "16b", 0.1118, 0.376, 0.7525], ["Sn", "16b", 0.0696, 0.1251, 0.2103], ["Sn", "16b", 0.1132, 0.1245, 0.7498], ["S", "16b", 0.0286, 0.1238, 0.8687], ["S", "16b", 0.0312, 0.3757, 0.6272], ["S", "16b", 0.0452, 0.3743, 0.1086], ["S", "16b", 0.0466, 0.1262, 0.3905], ["S", "16b", 0.1237, 0.041, 0.1298], ["S", "16b", 0.1239, 0.042, 0.6268], ["S", "16b", 0.1229, 0.2086, 0.6296], ["S", "16b", 0.1241, 0.2085, 0.1277]], "relaxed_in": "r²SCAN+rVV10", "starting_structure": "a measured one from the Crystallography Open Database"}, "ground_state": {"method": "r²SCAN+rVV10", "program": "dft", "energy_above_hull_meV_per_atom": 7}, "notes_on_the_results": {"notes": ["By their coarse meshes of k-points, the list's energies can be several meV off.", "Spins are parallel out to 5.84 Å, and opposed in all of the Mn1–Mn2 pairs at 6.07 Å and in all at 6.25 Å.", "This is the lowest state found from 47 collinear starts. The list's distances and energies, per Mn, are from rougher runs with fewer k-points, on the structure relaxed from parallel spins. With the full k-points, and relaxed only where that promised a gain, this state lies 8.3 meV per Mn below parallel spins. Relaxing this order promised next to no gain, so its structure is the one to which the parallel start relaxed. The list leaves out further states, from −7.9 up."]}}